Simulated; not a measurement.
{"title": "A matched pair for the selective deposition of HfO₂: HfCl₄, with benzotriazole as the inhibitor, on Ru(0001) and on HfO₂", "precursor": "HfCl₄ [hafnium tetrachloride]", "inhibitor": "benzotriazole", "co-reactant": "H₂O [water]", "series": ["Selective deposition: HfCl₄ [hafnium tetrachloride], after each inhibitor, on two surfaces. The first is bare Ru(0001), and the second is amorphous HfO₂ with 6.7 OH per nm²"], "method": "Plane-wave PAW DFT, on periodic slabs. Learned potentials quenched any glass and proposed the poses and paths, and r²SCAN+rVV10 refined the lowest, so it gives the structures, bond lengths and charges. The other functionals' energies are single points on those structures, with hybrids only where the slab has a gap. A lower pose or path may exist, and only a few sorts of first reaction were searched. On a layer those were up to three sorts at what is left of the surface, and one attack on the inhibitor.", "known_errors": "Such calculations failed our test of whether they predict a measured selectivity. A kinetic rule, which we fixed beforehand, turned their energies into a call of growth on one surface, on the other, or with no selectivity. It was right for 22 of 50 published cases (44%), where always saying “no selectivity” is right for 25. Of the 25 selective cases it got 6 and had 3 backwards, and it called 9 of the other 25 selective. Where all the functionals agreed it was right for 19 of 38. On 24 further cases it got 11, as does that same guess. This tests the slabs, the energies and that rule together, and says nothing of any one energy's accuracy. The simpler comparisons of rates that are given here weren't tested themselves, and neither they nor the methods' agreement should be read as a forecast of whether or where a film grows. Each surface is one small, ideal patch, which is taken to stay as it is. A rate is that of the most reactive site that was found, however scarce, so a face with few such sites can seem as reactive as one with many. Steps, grain boundaries, dirt, later reactions, the precursor's decomposition in the gas and the growth of nuclei are left out, so a ratio of first steps' rates isn't a film's selectivity. This method's transition states missed our check against measurements: r²SCAN+rVV10 put 18 of 19, mostly of small molecules on silicon and metals, lower against the gas than experiments do, and was off by 0.38 eV on average (76% of their mean size, or 3.7 decades in a rate at 250 °C), and rev-vdW-DF2 by 0.30 eV (59%). A second check judged r²SCAN+rVV10's mean errors by pass marks that we fixed beforehand. Its measurements are mostly of small molecules, and its desorptions mostly of weakly bound ones, near 200 K. The 55 free-energy barriers to desorption from metals were 22% off, mostly too high, which passes, but is no better than guessing one value for all (rev-vdW-DF2 was 30% off, mostly too low, and misses). Without Au and Ag r²SCAN+rVV10's error is 32%, which would miss. The 31 on bare oxides and graphite were 18% off, which passes (rev-vdW-DF2 was 29% off, and misses). The 20 prefactors of desorption were 1.5 decades off, mostly too high, which only just passes, but is no better than guessing one value for all. The 16 free-energy barriers to a first reaction on metals were 26% off, mostly too low, which misses (rev-vdW-DF2 was 26% off, mostly too low, and misses). The 14 free-energy barriers to a layer's decomposition on metals were 51% off, mostly too high, which misses, and is no better than guessing one value for all (rev-vdW-DF2 was 50% off, and misses). The worst was four times too high, in a perfect layer that left its fragments no free site, and 3 more layers gave no value. The 10 chances that a precursor reacts at a collision were 4.2 decades off, too high in 8, which misses, and is no better than guessing one value for all (rev-vdW-DF2 was 4.0 decades off, too high in 8, and misses). About half of those references are our estimates from the dose that saturates a face, whereas the calculation is for its best site. The 12 chances that H₂ or CH₄ reacts at a collision with a metal were 1.6 decades off, too high in 12, which passes (rev-vdW-DF2 was 1.0 decades off, too high in 10, and passes). The 43 full layers' densities were 27% off, which misses. On metals the outcome was right for 42 of 43 molecules that react on heating, and 18 of 27 that leave whole, which misses. Another 5 of its slowest cases hadn't ended. No rate was checked for a precursor of Mo, Ru or Hf, on a native oxide, or for any precursor on a layer.", "definitions": "Energies are electronic ones, in eV, with no zero-point term. A binding energy, a top and a reaction energy count from the surface and the molecule apart, and are negative where they lie lower. A reaction's top is its highest saddle, or what stands in for one, and its products may lie higher still. Its barrier is that top above the whole molecule's bound state, as it's given. No barrier was searched between that state and the gas or a path's start, so the desorption barrier is taken as the binding's size. A reaction's values are those of the site where its path was followed, and its product may lie lower at another. A table of the fastest reaction's rates takes each method's own fastest at each temperature. But on a layer each reaction's way in from the gas was followed too, and gives the top where it's the harder step. A layer's loss counts from the intact layer, with any co-reactant apart. It's that of one of the better-held molecules, so a weaker one may go sooner, and the last ones later. A method that has no value for it is given r²SCAN+rVV10's in the fates. Those and the uptakes are a freshly dosed layer's, before any co-reactant. A star marks what is bound to the surface, and ·H a molecule or ligand that has taken up a hydrogen.", "rates": {"about": "Rates are by transition-state theory, from each named method's energies on r²SCAN+rVV10's structures, with a value for each temperature. The spread is the range of the methods' logarithms. rev-vdW-DF2 and optB88-vdW are close kin, so their agreement shows little. Gases are ideal, with their translation, rigid rotation, symmetry number and spin. Calculated vibrations are r²SCAN+rVV10's harmonic ones, of the whole molecule and of the surface's light atoms that it engages. A small imaginary one counts as real, and any under 50 cm⁻¹ is raised to that. Vibrations from the clean face are r²SCAN+rVV10's harmonic ones for the same sort of state without the inhibitor, so they leave out any entropy that crowding takes. Estimated vibrations come from a rule of ours, which turns a gas's rigid motions into soft vibrations and is fitted to calculated ones, so their prefactors are only typical ones. On 919 calculated states, most of them outside that fit, it misses the free energy's thermal part by 12% on average (about 13-fold in a rate at 280 °C), and by far more with bulky ligands, so it's shifted to match a like calculated state where there is one. Every site is taken to cover 0.2 nm², to match the calculated one, to ignore its neighbours and to trap each molecule that strikes it while it's empty. Desorption follows from that by detailed balance. “At once” marks a constant over kT/h, about 10¹³ s⁻¹, where this theory fails and no spread is given. A reaction's rate is how fast an unreacted site is converted for good, if that were its only reaction. A product can fall back until its by-product leaves, or until a further step uses it up, which is assumed to take a second. Only the time that a site spends unreacted is counted, so a rate can exceed that step's. A layer's group that leaves as a molecule counts as lost only once it's in the gas. An H atom that splits off an arriving molecule on a metal is assumed not to return. The rate includes the wait for a molecule, so it can't exceed the collisions, and methods that all reach that limit may still differ on the barrier. Tunnelling, other conformers and a weakly bound molecule's free gliding are left out, so the spread isn't the whole error. These are single steps on an ideal face, and not rates of growth.", "celsius": [150, 250, 350], "pressures_Pa": {"precursor": 10, "inhibitor": 100, "co-reactant": 100}}, "surfaces": {"Ru(0001)": {"is": "bare Ru(0001)", "work_function_eV": {"r²SCAN+rVV10": 5.15}}, "HfO₂": {"is": "amorphous HfO₂ with 6.7 OH per nm²", "note": "This is one patch of 1.2 nm² of one glass, whose sites differ from each other and from other patches'.", "slab's_band_edges_from_the_vacuum_eV": {"r²SCAN+rVV10": {"highest_filled": -5.69, "lowest_empty": -1.4}, "HSE06-D3(BJ)": {"highest_filled": -6.39, "lowest_empty": -1.07}}}}, "precursor_on_the_clean_surfaces": {"Ru(0001)": {"cell": "1.01 nm², 64 atoms before the gas, 3×3 k-points and 510 eV", "whole_molecule": {"held_by": "4 bonds between its Hf and the face's Ru and 3 bonds between its Cl and the face's Ru", "shortest_distances_Å": {"its Hf to the face's Ru": 2.54, "its Cl to the face's Ru": 2.45}, "its_most_stretched_bond": "Hf–Cl, by 10%", "bader_charge_of_the_bound_molecule_e": -0.32, "binding_energy_eV": {"r²SCAN+rVV10": -2.91, "rev-vdW-DF2": -2.4, "optB88-vdW": -2.38, "spread": "0.53 eV (18%)"}, "vibrations": "calculated", "desorption": {"log10_prefactor_per_second_at_250_C": 17.1, "log10_rate_constant_per_second": {"r²SCAN+rVV10": [-16.3, -9.9, -5.6], "rev-vdW-DF2": [-10.2, -5.0, -1.4], "optB88-vdW": [-9.9, -4.7, -1.2], "spread": [6.4, 5.2, 4.4]}}}, "fastest_reaction_by_r²SCAN+rVV10_at_250_C": {"equation": "HfCl₄ → HfCl₃* + Cl*", "doubts": ["Some of these results are doubtful; see the notes after them."], "sort": "scission of its Hf–Cl bond", "lengths_at_its_top_Å": {"Hf–Cl, parting": 4.21}, "bader_charge_of_the_gas's_atoms_at_its_end_e": -0.28, "barrier_eV": {"r²SCAN+rVV10": 0.1, "rev-vdW-DF2": 0.08, "optB88-vdW": 0.13, "spread": "0.05 eV (50%)"}, "top_eV": {"r²SCAN+rVV10": -2.82, "rev-vdW-DF2": -2.32, "optB88-vdW": -2.24, "spread": "0.58 eV (21%)"}, "reaction_energy_eV": {"r²SCAN+rVV10": -2.92, "rev-vdW-DF2": -2.41, "optB88-vdW": -2.32, "spread": "0.60 eV (21%)"}, "vibrations": "calculated", "log10_prefactor_per_second_at_250_C": 12.7, "notes_on_the_results": {"doubts": ["By r²SCAN+rVV10 at 250 °C its product mostly falls back, so its rate rests on the assumed further step, and would be higher if that is quicker, as when its parts move apart on the metal or one of them desorbs.", "Its saddle is very loose, or another motion's."]}}, "log10_rate_of_the_fastest_reaction_per_site_per_second": {"r²SCAN+rVV10": [0.2, 0.2, 0.2], "rev-vdW-DF2": [0.2, 0.2, 0.2], "optB88-vdW": [-0.5, -0.4, -0.3], "spread": [0.7, 0.6, 0.5]}}, "HfO₂": {"whole_molecule": {"held_by": "2 bonds between its Hf and the face's O, 1 bond between its Cl and the face's Hf and 2 hydrogen bonds between its Cl and the face's H", "shortest_distances_Å": {"its Hf to the face's O": 2.13, "its Cl to the face's Hf": 2.75, "its Cl to the face's H": 2.24}, "its_most_stretched_bond": "Hf–Cl, by 9%", "bader_charge_of_the_bound_molecule_e": -0.12, "binding_energy_eV": {"r²SCAN+rVV10": -2.85, "rev-vdW-DF2": -2.36, "optB88-vdW": -2.59, "HSE06-D3(BJ)": -3.03, "ωB97M-V": -3.01, "spread": "0.67 eV (24%)"}, "vibrations": "calculated", "desorption": {"log10_prefactor_per_second_at_250_C": 17.6, "log10_rate_constant_per_second": {"r²SCAN+rVV10": [-15.0, -8.7, -4.5], "rev-vdW-DF2": [-9.2, -4.1, -0.6], "optB88-vdW": [-11.9, -6.3, -2.5], "HSE06-D3(BJ)": [-17.2, -10.5, -6.0], "ωB97M-V": [-16.9, -10.3, -5.9], "spread": [8.0, 6.4, 5.4]}}}, "fastest_reaction_by_r²SCAN+rVV10_at_250_C": {"equation": "O–H* + HfCl₄ → O–HfCl₃* + HCl", "sort": "exchange of its Cl with the face's O–H", "lengths_at_its_top_Å": {"O–H, parting": 1.39, "H–Cl, forming": 1.43, "Hf–O, forming": 1.88}, "barrier_eV": {"r²SCAN+rVV10": 1.2, "rev-vdW-DF2": 1.05, "optB88-vdW": 1.1, "HSE06-D3(BJ)": 1.26, "ωB97M-V": 1.41, "spread": "0.36 eV (30%)"}, "top_eV": {"r²SCAN+rVV10": -1.64, "rev-vdW-DF2": -1.31, "optB88-vdW": -1.49, "HSE06-D3(BJ)": -1.77, "ωB97M-V": -1.6, "spread": "0.46 eV (28%)"}, "reaction_energy_with_the_by_product_in_the_gas_eV": {"r²SCAN+rVV10": -1.53, "rev-vdW-DF2": -1.23, "optB88-vdW": -1.38, "HSE06-D3(BJ)": -1.68, "ωB97M-V": -1.65, "spread": "0.45 eV (29%)"}, "desorption_barrier_of_the_by_product_eV": {"r²SCAN+rVV10": 0.39, "rev-vdW-DF2": 0.37, "optB88-vdW": 0.41, "HSE06-D3(BJ)": 0.42, "ωB97M-V": 0.34, "spread": "0.08 eV (21%)"}, "vibrations": "calculated", "log10_prefactor_per_second_at_250_C": 12.5}, "log10_rate_of_the_fastest_reaction_per_site_per_second": {"r²SCAN+rVV10": [-0.6, 1.9, 3.5], "rev-vdW-DF2": [1.3, 3.3, 4.0], "optB88-vdW": [0.7, 2.9, 3.9], "HSE06-D3(BJ)": [-1.3, 1.3, 3.1], "ωB97M-V": [-1.5, 0.0, 2.0], "spread": [2.8, 3.3, 2.0]}, "other_reactions": [{"equation": "HfCl₄ → HfCl₃* + Cl*", "r²SCAN+rVV10": {"reaction_energy_eV": -2.65}, "notes_on_the_results": {"doubts": ["At 250 °C its product mostly falls back."]}}]}}, "inhibitor_on_the_clean_surfaces": {"Ru(0001)": {"cell": "1.01 nm², 64 atoms before the gas, 3×3 k-points and 510 eV", "whole_molecule": {"held_by": "3 bonds between its N and the face's Ru and 6 bonds between its C and the face's Ru", "shortest_distances_Å": {"its N to the face's Ru": 2.11, "its C to the face's Ru": 2.19}, "its_most_stretched_bond": "N–N, by 10%", "bader_charge_of_the_bound_molecule_e": -0.93, "binding_energy_eV": {"r²SCAN+rVV10": -3.14, "rev-vdW-DF2": -2.73, "optB88-vdW": -2.46, "spread": "0.68 eV (22%)"}, "vibrations": "calculated", "desorption": {"log10_prefactor_per_second_at_250_C": 19.4, "log10_rate_constant_per_second": {"r²SCAN+rVV10": [-18.5, -11.2, -6.3], "rev-vdW-DF2": [-13.5, -7.2, -3.0], "optB88-vdW": [-10.3, -4.6, -0.8], "spread": [8.2, 6.6, 5.5]}}}, "fastest_reaction_by_r²SCAN+rVV10_at_250_C": {"equation": "benzotriazole → C₆H₅N₃*, with its ring open", "doubts": ["Some of these results are doubtful; see the notes after them."], "sort": "scission of its N–N bond", "lengths_at_its_top_Å": {"N–N, parting": 1.95}, "bader_charge_of_the_gas's_atoms_at_its_end_e": -1.55, "barrier_eV": {"r²SCAN+rVV10": 0.22, "rev-vdW-DF2": 0.16, "optB88-vdW": 0.12, "spread": "0.10 eV (45%)"}, "top_eV": {"r²SCAN+rVV10": -2.93, "rev-vdW-DF2": -2.57, "optB88-vdW": -2.34, "spread": "0.59 eV (20%)"}, "reaction_energy_eV": {"r²SCAN+rVV10": -4.64, "rev-vdW-DF2": -4.07, "optB88-vdW": -3.76, "spread": "0.88 eV (19%)"}, "vibrations": "calculated", "log10_prefactor_per_second_at_250_C": 13.4, "notes_on_the_results": {"doubts": ["Its reaction energy is that of a lower form of the product, to which no way was calculated."]}}, "other_reactions": [{"equation": "benzotriazole → C₆H₄N₃* + H*, by N–H scission", "doubts": ["Some of these results are doubtful; see the notes after them."], "r²SCAN+rVV10": {"reaction_energy_eV": -3.74}, "notes_on_the_results": {"doubts": ["Its reaction energy is that of a lower form of the product, to which no way was calculated."]}}, {"equation": "benzotriazole → C₆H₄N₃* + H*, by C–H scission", "r²SCAN+rVV10": {"reaction_energy_eV": -2.91}}]}, "HfO₂": {"whole_molecule": {"held_by": "1 bond between its N and the face's Hf, 1 hydrogen bond between its N and the face's H and 1 hydrogen bond between its H and the face's O", "shortest_distances_Å": {"its N to the face's Hf": 2.47, "its N to the face's H": 1.94, "its H to the face's O": 2.02}, "bader_charge_of_the_bound_molecule_e": 0.05, "binding_energy_eV": {"r²SCAN+rVV10": -1.6, "rev-vdW-DF2": -1.4, "optB88-vdW": -1.62, "HSE06-D3(BJ)": -1.71, "ωB97M-V": -1.63, "spread": "0.31 eV (19%)"}, "vibrations": "calculated", "desorption": {"log10_prefactor_per_second_at_250_C": 18.5, "log10_rate_constant_per_second": {"r²SCAN+rVV10": [0.7, 4.1, 6.4], "rev-vdW-DF2": [3.2, 6.1, 8.1], "optB88-vdW": [0.5, 4.0, 6.3], "HSE06-D3(BJ)": [-0.6, 3.1, 5.5], "ωB97M-V": [0.5, 3.9, 6.2], "spread": [3.8, 3.0, 2.6]}}}, "fastest_reaction_by_r²SCAN+rVV10_at_250_C": {"equation": "benzotriazole → C₆H₄N₃* + H*, by N–H scission", "doubts": ["Some of these results are doubtful; see the notes after them."], "sort": "scission of its N–H bond", "lengths_at_its_top_Å": {"N–H, parting": 1.28, "H–O, forming": 1.2, "N–Hf, forming": 2.54}, "bader_charge_of_the_gas's_atoms_at_its_end_e": -0.11, "barrier_eV": {"r²SCAN+rVV10": 0.12, "rev-vdW-DF2": 0.16, "optB88-vdW": 0.17, "HSE06-D3(BJ)": 0.18, "ωB97M-V": 0.19, "spread": "0.07 eV (58%)"}, "top_eV": {"r²SCAN+rVV10": -1.49, "rev-vdW-DF2": -1.24, "optB88-vdW": -1.45, "HSE06-D3(BJ)": -1.53, "ωB97M-V": -1.44, "spread": "0.29 eV (19%)"}, "reaction_energy_eV": {"r²SCAN+rVV10": -1.56, "rev-vdW-DF2": -1.28, "optB88-vdW": -1.5, "HSE06-D3(BJ)": -1.65, "ωB97M-V": -1.55, "spread": "0.37 eV (24%)"}, "vibrations": "calculated", "log10_prefactor_per_second_at_250_C": 12.7, "notes_on_the_results": {"doubts": ["By r²SCAN+rVV10 at 250 °C its product mostly falls back, so its rate rests on the assumed further step, and would be higher if that is quicker."]}}, "other_reactions": [{"equation": "OH* + benzotriazole → C₆H₄N₃* + H₂O", "doubts": ["Some of these results are doubtful; see the notes after them."], "r²SCAN+rVV10": {"reaction_energy_with_the_by_product_in_the_gas_eV": 0.71}, "notes_on_the_results": {"doubts": ["At 250 °C its product mostly falls back.", "Its rate has the by-product leave before the product takes its settled form. If the two go together, the reaction may last more readily than its rate says, by up to 6.9 decades in r²SCAN+rVV10 at 250 °C.", "A path with a saddle 0.30 eV lower was passed over, for its poorer product or its other stages."]}}]}}, "inhibitor_layers": {"Ru(0001)": {"form": "a layer of C₆H₅N₃ from benzotriazole, held by N–Ru and C–Ru bonds (benzotriazole → C₆H₅N₃*)", "molecules_in_the_cell": 3, "molecules_per_nm2": 1.9, "height_Å": 3.2, "bonds_to_the_face": {"C–Ru": {"for_each_molecule": 4.3, "mean_Å": 2.31}, "N–Ru": {"for_each_molecule": 6.0, "mean_Å": 2.07}}, "share_of_the_face_hidden_from_above": 0.8, "widest_opening_from_above_Å": 3.4, "widest_opening_with_one_missing_Å": 5.8, "energy_of_adding_the_first_eV": {"r²SCAN+rVV10": -4.78, "rev-vdW-DF2": -4.21, "optB88-vdW": -3.9, "spread": "0.88 eV (18%)"}}, "HfO₂": {"form": "a layer of C₆H₄N₃ from benzotriazole, held by N–Hf bonds, in place of some of the face's OH (benzotriazole + OH* → C₆H₄N₃* + H₂O)", "molecules_in_the_cell": 5, "molecules_per_nm2": 4.2, "height_Å": 4.6, "bonds_to_the_face": {"N–Hf": {"for_each_molecule": 2.2, "mean_Å": 2.37}}, "share_of_the_face_hidden_from_above": 0.95, "widest_opening_from_above_Å": 1.5, "widest_opening_with_one_missing_Å": 1.6, "face's_protons_left_in_the_cell": {"O–H": 3}, "energy_of_adding_the_first_eV": {"r²SCAN+rVV10": -0.5, "rev-vdW-DF2": -0.4, "optB88-vdW": -0.48, "HSE06-D3(BJ)": -0.64, "ωB97M-V": -0.46, "spread": "0.24 eV (48%)"}, "loss_by_heat": {"equation": "C₆H₄N₃* + H* → benzotriazole", "doubts": ["Some of these results are doubtful; see the notes after them."], "top_eV": {"r²SCAN+rVV10": 0.4, "rev-vdW-DF2": 0.34, "optB88-vdW": 0.36, "HSE06-D3(BJ)": 0.39, "ωB97M-V": 0.53, "spread": "0.19 eV (48%)"}, "note": "In r²SCAN+rVV10 its top is crossed far faster than this, and the rate is set by the escape of what leaves.", "reaction_energy_with_the_by_product_adsorbed_eV": {"r²SCAN+rVV10": 0.14, "rev-vdW-DF2": 0.1, "optB88-vdW": 0.07, "HSE06-D3(BJ)": 0.14, "ωB97M-V": 0.14, "spread": "0.07 eV (50%)"}, "reaction_energy_with_the_by_product_in_the_gas_eV": {"r²SCAN+rVV10": 1.17, "rev-vdW-DF2": 1.15, "optB88-vdW": 1.45, "HSE06-D3(BJ)": 1.21, "ωB97M-V": 1.3, "spread": "0.30 eV (26%)"}, "vibrations": "calculated", "log10_rate_per_molecule_per_second": {"r²SCAN+rVV10": [3.8, 6.3, 8.0], "rev-vdW-DF2": [4.0, 6.5, 8.2], "optB88-vdW": [0.4, 3.6, 5.7], "HSE06-D3(BJ)": [3.2, 5.9, 7.6], "ωB97M-V": [2.2, 5.0, 6.9], "spread": [3.6, 2.9, 2.5]}, "notes_on_the_results": {"doubts": ["The layer is crowded, in that its weakest molecule gains 0.4 eV less than a lone one in r²SCAN+rVV10. Any one molecule's loss can relieve that, so a fast loss may only thin the layer."]}}, "loss_by_H₂O": {"equation": "C₆H₄N₃* + H₂O → benzotriazole + OH*", "doubts": ["Some of these results are doubtful; see the notes after them."], "top_eV": {"r²SCAN+rVV10": -0.79, "rev-vdW-DF2": -0.72, "optB88-vdW": -0.73, "HSE06-D3(BJ)": -0.7, "ωB97M-V": -0.63, "spread": "0.16 eV (20%)"}, "reaction_energy_with_the_by_product_in_the_gas_eV": {"r²SCAN+rVV10": 0.21, "rev-vdW-DF2": 0.16, "optB88-vdW": 0.34, "HSE06-D3(BJ)": 0.28, "ωB97M-V": 0.3, "spread": "0.18 eV (86%)"}, "vibrations": "calculated", "log10_rate_per_molecule_per_second": {"r²SCAN+rVV10": [3.9, 5.2, 5.4], "rev-vdW-DF2": [5.3, 5.4, 5.5], "optB88-vdW": [3.1, 4.1, 4.5], "HSE06-D3(BJ)": [3.9, 4.6, 5.0], "ωB97M-V": [2.9, 4.4, 4.8], "spread": [2.4, 1.3, 1.0]}, "notes_on_the_results": {"doubts": ["The layer is crowded, in that its weakest molecule gains 0.4 eV less than a lone one in r²SCAN+rVV10. Any one molecule's loss can relieve that, so a fast loss may only thin the layer."]}}}}, "precursor_on_a_full_layer": {"Ru(0001)": {"cell": "1.57 nm², with 142 atoms in the slab and its layer, 2×2 k-points and a cutoff of 510 eV", "not_searched": ["No further reaction was searched, since in the learned potential the precursor reacts freely with the face itself."], "whole_molecule": {"held_by": "bonding of its Hf to an inhibitor's N, bonding of its Hf to the face's Ru, bonding of its Cl to the face's Ru and hydrogen bonding of its Cl to an inhibitor's H", "shortest_distances_Å": {"its Hf to the face's Ru": 2.94, "its Hf to an inhibitor's N": 2.05}, "height_of_its_Hf_above_the_undisturbed_layer's_highest_heavy_atom_Å": -0.8, "bader_charge_of_the_bound_molecule_e": -0.24, "binding_energy_eV": {"r²SCAN+rVV10": -2.61, "rev-vdW-DF2": -2.22, "optB88-vdW": -2.3, "spread": "0.39 eV (15%)"}, "vibrations": "estimated", "desorption": {"log10_prefactor_per_second_at_250_C": 17.6, "log10_rate_constant_per_second": {"r²SCAN+rVV10": [-12.8, -7.0, -3.0], "rev-vdW-DF2": [-8.1, -3.2, 0.1], "optB88-vdW": [-9.1, -4.0, -0.5], "spread": [4.7, 3.8, 3.1]}}}, "fastest_reaction_by_r²SCAN+rVV10_at_250_C": {"equation": "HfCl₄ → HfCl₃* + Cl*", "doubts": ["Some of these results are doubtful; see the notes after them."], "sort": "scission of its Hf–Cl bond", "lengths_at_its_top_Å": {"Hf–Cl, parting": 3.31}, "barrier_eV": {"r²SCAN+rVV10": 0.28, "rev-vdW-DF2": 0.21, "optB88-vdW": 0.18, "spread": "0.10 eV (36%)"}, "vibrations": "from the clean face and estimated", "log10_prefactor_per_second_at_250_C": 13.1, "notes_on_the_results": {"doubts": ["By r²SCAN+rVV10 at 250 °C its product mostly falls back, so its rate rests on the assumed further step, and would be higher if that is quicker."]}}}}, "precursor_on_a_layer_with_one_molecule_missing": {"Ru(0001)": {"cell": "1.57 nm², with 128 atoms in the slab and its layer, 2×2 k-points and a cutoff of 510 eV", "not_searched": ["No further reaction was searched, since in the learned potential the precursor reacts freely with the face itself."], "whole_molecule": {"held_by": "bonding of its Hf to the face's Ru, bonding of its Hf to an inhibitor's N and bonding of its Cl to the face's Ru", "shortest_distances_Å": {"its Cl to the face's Ru": 2.5, "its Hf to an inhibitor's N": 2.14, "its Hf to the face's Ru": 2.63}, "height_of_its_Hf_above_the_undisturbed_layer's_highest_heavy_atom_Å": 0.2, "bader_charge_of_the_bound_molecule_e": -0.22, "binding_energy_eV": {"r²SCAN+rVV10": -3.1, "rev-vdW-DF2": -2.63, "optB88-vdW": -2.67, "spread": "0.47 eV (15%)"}, "vibrations": "estimated", "desorption": {"log10_prefactor_per_second_at_250_C": 17.6, "log10_rate_constant_per_second": {"r²SCAN+rVV10": [-18.6, -11.7, -7.0], "rev-vdW-DF2": [-13.0, -7.2, -3.2], "optB88-vdW": [-13.5, -7.5, -3.5], "spread": [5.6, 4.5, 3.8]}}}, "fastest_reaction_by_r²SCAN+rVV10_at_250_C": {"equation": "HfCl₄ → HfCl₃* + Cl*", "doubts": ["Some of these results are doubtful; see the notes after them."], "sort": "scission of its Hf–Cl bond", "lengths_at_its_top_Å": {"Hf–Cl, parting": 3.16}, "barrier_eV": {"r²SCAN+rVV10": 0.07, "rev-vdW-DF2": 0.06, "optB88-vdW": 0.08, "spread": "0.02 eV"}, "top_eV": {"r²SCAN+rVV10": -3.03, "rev-vdW-DF2": -2.57, "optB88-vdW": -2.59, "spread": "0.46 eV (15%)"}, "reaction_energy_eV": {"r²SCAN+rVV10": -3.07, "rev-vdW-DF2": -2.61, "optB88-vdW": -2.61, "spread": "0.46 eV (15%)"}, "vibrations": "from the clean face and estimated", "log10_prefactor_per_second_at_250_C": 13.1, "notes_on_the_results": {"doubts": ["By r²SCAN+rVV10 at 250 °C its product mostly falls back, so its rate rests on the assumed further step, and would be higher if that is quicker, as when its parts move apart on the metal or one of them desorbs."]}}, "log10_rate_of_the_fastest_reaction_per_site_per_second": {"r²SCAN+rVV10": [-0.4, -0.2, 0.0], "rev-vdW-DF2": [-0.2, 0.0, 0.1], "optB88-vdW": [-0.7, -0.4, -0.3], "spread": [0.5, 0.4, 0.4]}, "other_reactions": [{"equation": "HfCl₄ → its products* (Hf–Cl parted)", "doubts": ["Some of these results are doubtful; see the notes after them."], "r²SCAN+rVV10": {"reaction_energy_eV": -3.0}, "notes_on_the_results": {"doubts": ["No barrier was found.", "At 250 °C its product mostly falls back.", "That nothing hinders its way from the gas is the learned potential's finding alone."]}}]}, "HfO₂": {"note": "These take the layer as given, though r²SCAN+rVV10 doesn't show it to stay at 150 or 250 or 350 °C.", "doubts": ["Some of these results are doubtful; see the notes after them."], "not_searched": ["The products of an attack at the N that anchors the inhibitor, with a ligand going to the face's Hf didn't keep their bonds as DFT relaxed them."], "whole_molecule": {"held_by": "bonding of its Hf to an inhibitor's N and bonding of its Cl to the face's Hf", "shortest_distances_Å": {"its Cl to the face's Hf": 2.85, "its Hf to an inhibitor's N": 2.29}, "height_of_its_Hf_above_the_undisturbed_layer's_highest_heavy_atom_Å": -1.4, "bader_charge_of_the_bound_molecule_e": -0.09, "binding_energy_eV": {"r²SCAN+rVV10": -1.13, "rev-vdW-DF2": -0.88, "optB88-vdW": -1.17, "HSE06-D3(BJ)": -1.13, "ωB97M-V": -1.3, "spread": "0.42 eV (37%)"}, "vibrations": "estimated", "desorption": {"log10_prefactor_per_second_at_250_C": 18.8, "log10_rate_constant_per_second": {"r²SCAN+rVV10": [5.7, 8.2, 9.9], "rev-vdW-DF2": [8.7, 10.6, 11.9], "optB88-vdW": [5.3, 7.9, 9.6], "HSE06-D3(BJ)": [5.8, 8.3, 10.0], "ωB97M-V": [3.7, 6.6, 8.5], "spread": [5.0, 4.0, 3.4]}}}, "fastest_reaction_by_r²SCAN+rVV10_at_250_C": {"equation": "O–H* + HfCl₄ → O–HfCl₃* + HCl", "doubts": ["Some of these results are doubtful; see the notes after them."], "sort": "exchange of its Cl with the face's O–H", "lengths_at_its_top_Å": {"O–H, parting": 1.55, "H–Cl, forming": 1.37, "Hf–O, forming": 1.97}, "barrier_eV": {"r²SCAN+rVV10": 1.05, "rev-vdW-DF2": 1.12, "optB88-vdW": 1.08, "HSE06-D3(BJ)": 0.93, "ωB97M-V": 0.97, "spread": "0.19 eV (18%)"}, "top_eV": {"r²SCAN+rVV10": -0.08, "rev-vdW-DF2": 0.24, "optB88-vdW": -0.09, "HSE06-D3(BJ)": -0.19, "ωB97M-V": -0.34, "spread": "0.58 eV"}, "reaction_energy_with_the_by_product_in_the_gas_eV": {"r²SCAN+rVV10": -0.59, "rev-vdW-DF2": -0.31, "optB88-vdW": -0.6, "HSE06-D3(BJ)": -0.76, "ωB97M-V": -0.91, "spread": "0.60 eV (102%)"}, "vibrations": "calculated and from the clean face and estimated", "log10_prefactor_per_second_at_250_C": 13.1, "notes_on_the_results": {"doubts": ["Its saddle wasn't followed down to the reactants and the products.", "In the learned potential its products didn't keep the equation's bonds while they lay together on the surface, so only their energy apart is given.", "Other bonds changed too, or an inhibitor was pushed up, and the energies include that."]}}, "log10_rate_of_the_fastest_reaction_per_site_per_second": {"r²SCAN+rVV10": [1.5, -1.0, -1.1], "rev-vdW-DF2": [-3.7, -4.1, -3.8], "optB88-vdW": [0.1, -1.0, -1.1], "HSE06-D3(BJ)": [2.5, 0.0, -0.2], "ωB97M-V": [3.0, 1.4, 0.9], "spread": [6.7, 5.5, 4.7]}, "notes_on_the_results": {"doubts": ["The whole precursor also has a lower state between the inhibitors. In r²SCAN+rVV10 it lies at -1.56 eV from the gas, and a held structure on that way in at -0.74. The rates don't wait in it, and so may be too high where it's cool."]}}}, "comparison": {"about": "These are calculated steps on ideal slabs, and no forecast of whether or where a film grows, even where the methods agree. A rule that we built on such steps called 22 of 50 published cases of selective deposition rightly (44%), where always saying “no selectivity” gets 25. What follows comes from the same states as the rates above. The precursor's uptake is how often an empty site gains it for at least a second. Where the bound molecule stays that long, every collision is assumed to count, less any that a calculated saddle before that state turns back. Otherwise it's the collisions times the chance of its likeliest reaction that leaves its central atom there. It has a range where a product can fall back or carry that atom off, or where the whole molecule, if it ignored its neighbours, would fill most sites but leaves within a second, as the further step that uses that state up takes a second or no time. Where r²SCAN+rVV10 has a by-product leave within that second, its calculated exit is the further step, and gives no range. By our own criterion the inhibitor stays where a lone molecule takes the layer's form within 100 s at 100 Pa, and then can't return to the gas within a second. A form that loses an H to a metal, or an acidic one to a bare metallic nitride's N or a metal's adsorbed O (whose hop to the metal is assumed), stays instead unless it's over 0.2 eV uphill in free energy, with that H adsorbed or gone as H₂ at 0.1 Pa, and always where we lack the H's energy. The layer is then taken to be complete, unless heat removes one of its molecules, or takes one over the top of a scission on a metal (other than a β hydrogen's), within a second, which may only thin it, and the precursor then has no rate. Nor has it where a form that wouldn't last crosses such a top, or loses one of two fragments other than H, sooner than it returns to the gas. Otherwise, where no form stays the surface is taken to be clean, though a few molecules may still break there, and where only another form does, whose layer wasn't calculated, the precursor has no rate. A layer is full by our own cut-off on what a further molecule gains, and a missing molecule's site is as it was before the inhibitor came. Further bonds, cross-links and reactions of a molecule's leftover ligands are left out, and only a few sorts of loss were searched. A form that has given off a by-product is assumed not to return, though on a hydroxylated oxide it might, by taking a neighbouring OH's proton.", "the_inhibitor's_fate": {"Ru(0001)": {"note": "These leave out its decomposition, which has no calculated rate.", "r²SCAN+rVV10": ["stays unless it decomposes", "stays unless it decomposes", "stays unless it decomposes"], "rev-vdW-DF2": ["stays unless it decomposes", "stays unless it decomposes", "stays unless it decomposes"], "optB88-vdW": ["stays unless it decomposes", "stays unless it decomposes", "stays unless it decomposes"]}, "HfO₂": {"r²SCAN+rVV10": ["has no known fate (its layer's energies and a lone molecule's disagree)", "has no known fate (its layer's energies and a lone molecule's disagree)", "thins or decomposes"], "rev-vdW-DF2": ["has no known fate (its layer's energies and a lone molecule's disagree)", "has no known fate (its layer's energies and a lone molecule's disagree)", "thins or decomposes"], "optB88-vdW": ["has no known fate (its layer's energies and a lone molecule's disagree)", "has no known fate (its layer's energies and a lone molecule's disagree)", "thins or decomposes"], "HSE06-D3(BJ)": ["stays in another form", "has no known fate (its layer's energies and a lone molecule's disagree)", "thins or decomposes"], "ωB97M-V": ["has no known fate (its layer's energies and a lone molecule's disagree)", "has no known fate (its layer's energies and a lone molecule's disagree)", "thins or decomposes"]}}, "log10_of_the_precursor's_uptake_on_Ru(0001)_over_that_on_HfO₂": {"without the inhibitor": {"r²SCAN+rVV10": [0.0, 0.0, 0.0], "rev-vdW-DF2": [0.0, 0.0, 0.0], "optB88-vdW": [0.0, 0.0, 0.0], "spread": [0.0, 0.0, 0.0]}}, "at_250_C": {"the inhibitor": "By r²SCAN+rVV10, on Ru(0001) the inhibitor stays unless it decomposes, and on HfO₂ it has no known fate (its layer's energies and a lone molecule's disagree). On Ru(0001) one more molecule would still lower the free energy, by about 0.9 eV, so a real layer is probably denser, and may block better. On Ru(0001) no rate is given for the layer's loss by heat or H₂O. On HfO₂ the inhibitor would react in about 10^2.6 s, so a longer dose or a slightly lower barrier would leave some of it.", "without the inhibitor": "By r²SCAN+rVV10, on Ru(0001) the precursor binds by 2.9 eV and stays, and is assumed to be taken up at every collision, which is an upper limit, as any barrier on its way in is left out. On HfO₂ the precursor binds by 2.8 eV and stays, and is assumed to be taken up at every collision, which is an upper limit, as any barrier on its way in is left out. Its calculated uptake is within tenfold on the two by all 3 methods. It's over 1 s⁻¹ on both by all 3 methods."}}}